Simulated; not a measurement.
{"formula": "NiBr2F8", "space_group": "P-1", "property": "electric field gradients and quadrupole couplings", "method": {"name": "r²SCAN+rVV10", "program": "our DFT code", "known_error": "In our tests on 74 crystals, none a known magnet or with a U, 83 quadrupole couplings lay typically 10% from the measured ones, but small ones can be far off, and in four salts with nearly degenerate d orbitals Fe's Mössbauer splittings were mostly 1.6 to 3 times too large."}, "notes": ["The gradients are for atoms at rest. Vzz is the tensor's principal value of largest size. A coupling is the size of eQVzz/h, for the isotope's tabulated quadrupole moment Q (Stone, IAEA, INDC(NDS)-0833, 2021). A site's number counts its element's sites in the structure's order.", "The gradient at Ni is less sure than the known error says. In our repeats of gradients over 0.3 × 10²¹ V/m² that passed our other checks, our DFT code's and VASP's sizes differed by over a quarter at 17 of 48 sites of Ni and 12 of 44 of Ir, against 4% of all others.", "The gradients are those of the magnetic state, whose order, uneven filling of the orbitals or slight distortion can give a site a gradient or an asymmetry that the structure's symmetry forbids. Where it makes a site's atoms differ, the largest is given. An NQR line leaves out the hyperfine field of that order, which would split it.", "The remaining notes are on the crystal's structure and ground state.", "Without a U, the gap in r²SCAN+rVV10 of a compound with moments on an open d shell can be several times too narrow.", "r²SCAN+rVV10 can choose the wrong magnetic order, or give one to a crystal that really has none."], "caution": "Some of these results are doubtful; see the notes after them.", "structure": {"cell": {"a": 5.591, "b": 5.675, "c": 5.98, "alpha": 79.13, "beta": 70.06, "gamma": 69.91}, "sites": [["Ni", "1a", 0, 0, 0], ["Br", "2i", 0.428, 0.8123, 0.2437], ["F", "2i", 0.1238, 0.1314, 0.206], ["F", "2i", 0.1943, 0.6739, 0.1793], ["F", "2i", 0.3278, 1.0158, 0.7306], ["F", "2i", 0.337, 0.4925, 0.7329]], "relaxed_in": "r²SCAN+rVV10", "starting_structure": "a calculated one from the Alexandria database"}, "values": {"sites": {"Ni": {"Vzz_1e21_V_per_m2": 5.52, "asymmetry": 0.6, "isotope": "61Ni", "quadrupole_coupling_size_MHz": 21.6, "highest_NQR_line_MHz": 11.4}, "Br": {"Vzz_1e21_V_per_m2": -158, "asymmetry": 0.05, "Vzz_axis": "at 90° to its shortest bond (to F)", "isotope": "79Br", "quadrupole_coupling_size_MHz": 1183, "highest_NQR_line_MHz": 592}, "F1": {"Vzz_1e21_V_per_m2": -11.7, "asymmetry": 0.99}, "F2": {"Vzz_1e21_V_per_m2": 20.8, "asymmetry": 0.52}, "F3": {"Vzz_1e21_V_per_m2": 16.8, "asymmetry": 0.27}, "F4": {"Vzz_1e21_V_per_m2": 27.1, "asymmetry": 0.27}}}, "ground_state": {"method": "r²SCAN+rVV10", "program": "our DFT code", "energy_above_hull_meV_per_atom": 90, "magnetic_order": "antiferromagnetic", "kind_of_order_is_decided_in_this_method": false}, "notes_on_the_results": {"notes": ["By Löwdin's projections, Br's p orbital along the axis of Vzz holds 1.98 electrons, and the two across it 0.81 each on average. These counts move charge from anions to cations, so they compare only between sites with like neighbours, and to about 0.03 electron. In our tests such counts followed large changes of a gradient, but not always those of about 10%.", "Where the asymmetry is near 1, Vzz's sign and axis say little.", "The remaining notes are on the crystal's structure and ground state.", "The magnetic order is undecided, since the lowest states are too close to rank with confidence.", "The gap depends on the order: in r²SCAN+rVV10 and on the same k-points, another state, with a net moment of 2.0 μB per formula unit, has a gap that is 0.17 eV narrower."]}, "run_times": {"this_property": ["Our DFT code, r²SCAN+rVV10 single point with electric field gradients (22 atoms, 144 k-points, spin-polarised): 39 s on 16 vCPUs (Intel Xeon).", "Our DFT code, r²SCAN+rVV10 single point (22 atoms, 144 k-points, spin-polarised): 68 s on 16 vCPUs (Intel Xeon).", "Together these used 29 vCPU-minutes."]}}